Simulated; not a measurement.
{"material": "TaV₂ on c-BN(001)", "family": "contacts to nitride semiconductors", "design": {"semiconductor": "c-BN", "face": "(001)", "contact": "TaV2"}, "name": "TaV₂ on c-BN(001)", "semiconductor": "c-BN", "semiconductor_face": "(001)", "contact": "TaV2", "contact_structure": "relaxed from COD 1527465", "contact_space_group": "Fd-3m", "spin": "none, so any magnetic order is left out", "terminating_element": null, "segregated_element": null, "method": "Periodic cells of alternating semiconductor and contact, each with two interfaces and its own orientation of the contact, which takes the strain. The learned potential PET-MAD chose each cell's endings and arrangement. Our DFT code then relaxed all but the semiconductor's middle in r²SCAN (PAW, 480 eV). A barrier joins r²SCAN's Fermi level to the bulk's HSE06 band edges through the electrostatic potential in that middle, with spin–orbit coupling in the valence edge. It and the interface energy are means of the cell's two interfaces. The interface energy is against the bulk semiconductor and the strained contact, whose strain energy is the learned potential's, at the chemical potentials given, which are in the middle of any range that is left free, and against the pure element for any added atoms. That with no reservoir has each cell at the potentials that favour it least, of those that the two crystals allow. A relaxation has settled once its forces are under 0.12 eV/Å and the next step promises under 0.03 eV, or once they are under 0.35 eV/Å and two steps have gained under 0.03 eV.", "check_against_measurements": {"summary": "This method failed its comparison with measurements on such contacts. Against published electron barriers of 13 contacts on GaN and AlN, it was 1.16 eV off (root mean square), though studies of n-type and p-type layers differ by more than that among themselves. Within one study, the difference between two contacts was 1.00 eV off, which is worse than the 0.42 eV of predicting none. AlGaN₂, BN, most compounds and interface energies are unchecked. That comparison came before the search was made to favour stoichiometric faces, and a rerun of most of its cases was still worse than predicting none. The calculated gaps of GaN and AlN are 3.15 and 5.61 eV, against a measured 3.43 (Liu et al., MRS Proceedings) and 6.02 (Physical Review B 82, 075208, 2010). So these values are this method's, and aren't known to be a real contact's.", "properties": {}}, "notes": ["with one cell, the barrier is that of the arrangement found, and another search could give a different one", "every interface is clean and at 0 K; the search lets the outer 3 to 4 Å of each crystal mix, which for a reactive metal can take up most or all of the contact, as that may be only 11 Å thick", "the search is short and can miss the lowest arrangement, and the barriers have no image lowering or band bending", "the k-mesh is shifted to leave out the zone's centre, so states at a band's very edge aren't sampled; a negative barrier means that the Fermi level lies in the band, and its size is rough", "VASP supplied the band edges' small steps from the k-mesh to the true extrema, and the spin–orbit shift", "in choosing the cells, any more or less N than a stoichiometric face has was priced at whichever end of the semiconductor's range of chemical potentials favours it least"], "electron_barrier_eV": 3.04, "hole_barrier_eV": 2.75, "hse06_band_gap_eV": 5.78, "interface_energy_J_per_m2": 2.48, "interface_energy_with_no_reservoir_J_per_m2": 2.94, "values_are": "means over the cells", "cells_without_a_result": 0, "barrier_standard_error_eV": 0.27, "barrier_standard_error_is": "from the 0.27 eV by which such a contact's cells usually scatter", "chemical_potentials_against_the_elements_eV": {"B": -1.32, "N": -1.32, "Ta": -0.18, "V": -0.09}, "cells": [{"contact_face": "(100)", "contact_strains_percent": [1.8, 1.8], "area_angstrom2": 26.1, "formula": "B38N39Ta8V14", "electron_barrier_eV": 3.04, "hole_barrier_eV": 2.75, "interface_energy_J_per_m2": 2.48, "k_mesh": [6, 6, 1], "largest_force_eV_per_angstrom": 0.163, "relaxation_settled": true, "thickest_mixed_layer_angstrom": 0.0, "contact_atoms": 22, "contact_atoms_over_3.6_angstrom_from_the_semiconductors": 12, "structure_from_the_learned_potential": {"lattice_angstrom": [[5.11, 0.0, 0.0], [0.0, 5.11, 0.0], [1.442, -1.217, 30.31]], "species": ["V", "V", "Ta", "V", "V", "Ta", "B", "B", "N", "N", "N", "N", "B", "B", "B", "B", "N", "N", "N", "N", "B", "B", "B", "B", "N", "N", "N", "N", "B", "B", "B", "B", "N", "N", "N", "N", "B", "B", "B", "B", "N", "N", "N", "N", "B", "B", "B", "B", "N", "N", "N", "N", "B", "B", "B", "B", "N", "N", "N", "N", "B", "B", "B", "B", "N", "N", "N", "N", "B", "B", "B", "B", "N", "N", "N", "N", "B", "B", "B", "B", "N", "N", "N", "Ta", "V", "V", "Ta", "V", "V", "Ta", "V", "V", "Ta", "V", "V", "Ta", "V", "V", "Ta"], "cartesian_positions_angstrom": [[3.815, 1.282, -11.834], [1.298, 1.281, -11.833], [0.002, 3.836, -11.106], [2.555, 5.064, -9.92], [2.555, 2.61, -9.92], [-0.0, 1.283, -9.419], [0.962, 3.834, -8.952], [4.147, 3.834, -8.95], [3.85, 2.583, -8.13], [1.261, 2.583, -8.131], [3.85, 5.086, -8.131], [1.26, 5.085, -8.132], [2.557, 2.548, -7.243], [2.556, 0.012, -7.242], [5.112, 2.552, -7.174], [0.002, 0.006, -7.177], [2.555, 1.28, -6.331], [2.556, 3.835, -6.326], [0.001, 3.833, -6.297], [5.11, 1.277, -6.291], [3.825, 3.835, -5.405], [1.288, 3.833, -5.405], [3.826, 1.28, -5.402], [1.286, 1.278, -5.402], [1.282, 2.555, -4.511], [3.828, 0.002, -4.511], [3.828, 2.557, -4.512], [1.283, 5.11, -4.511], [2.556, 2.555, -3.604], [2.556, 0.001, -3.603], [5.111, 2.555, -3.606], [5.111, 0.0, -3.607], [2.555, 3.832, -2.71], [2.555, 1.278, -2.71], [5.11, 3.832, -2.71], [5.11, 1.278, -2.71], [3.832, 1.278, -1.807], [3.832, 3.832, -1.807], [1.278, 1.278, -1.807], [1.278, 3.832, -1.807], [3.832, 2.555, -0.903], [3.832, 5.11, -0.903], [1.278, 2.555, -0.903], [1.278, 5.11, -0.903], [0.0, 0.0, 0.0], [0.0, 2.555, 0.0], [2.555, 0.0, 0.0], [2.555, 2.555, 0.0], [0.0, 1.278, 0.903], [0.0, 3.832, 0.903], [2.555, 1.278, 0.903], [2.555, 3.832, 0.903], [1.278, 3.832, 1.807], [1.278, 1.278, 1.807], [3.832, 3.832, 1.807], [3.832, 1.278, 1.807], [1.278, 5.11, 2.71], [1.278, 2.555, 2.71], [3.832, 5.11, 2.71], [3.832, 2.555, 2.71], [2.556, 2.546, 3.607], [2.555, 0.006, 3.612], [0.0, 2.55, 3.6], [0.002, 0.001, 3.606], [5.111, 3.823, 4.5], [2.555, 3.826, 4.501], [0.003, 1.284, 4.512], [2.555, 1.282, 4.532], [1.285, 3.807, 5.385], [3.828, 3.817, 5.384], [3.858, 1.29, 5.423], [1.257, 1.29, 5.43], [1.249, 5.094, 6.29], [3.841, 0.0, 6.29], [3.847, 2.576, 6.333], [1.277, 2.572, 6.348], [0.007, 4.724, 7.077], [2.511, 5.104, 7.171], [2.593, 2.572, 7.254], [5.108, 2.849, 7.277], [2.54, 1.26, 8.039], [2.604, 3.879, 8.09], [5.079, 2.266, 8.727], [4.0, 0.185, 9.078], [1.338, 3.838, 9.549], [1.412, 1.356, 9.637], [4.02, 2.662, 10.666], [2.714, 0.074, 11.449], [0.178, 0.055, 11.519], [1.438, 2.622, 12.318], [3.995, 1.355, 13.23], [3.988, 3.902, 13.231], [1.444, 0.068, 14.084], [2.718, 2.622, 14.962], [0.166, 2.621, 14.962], [3.998, 0.067, 15.862], [1.442, 3.909, 16.703], [1.442, 1.331, 16.703], [4.0, 2.621, 17.603]]}, "structure_relaxed_in_r2scan": {"lattice_angstrom": [[5.11, 0.0, 0.0], [0.0, 5.11, 0.0], [1.475, -1.22, 30.313]], "species": ["V", "V", "Ta", "V", "V", "Ta", "B", "B", "N", "N", "N", "N", "B", "B", "B", "B", "N", "N", "N", "N", "B", "B", "B", "B", "N", "N", "N", "N", "B", "B", "B", "B", "N", "N", "N", "N", "B", "B", "B", "B", "N", "N", "N", "N", "B", "B", "B", "B", "N", "N", "N", "N", "B", "B", "B", "B", "N", "N", "N", "N", "B", "B", "B", "B", "N", "N", "N", "N", "B", "B", "B", "B", "N", "N", "N", "N", "B", "B", "B", "B", "N", "N", "N", "Ta", "V", "V", "Ta", "V", "V", "Ta", "V", "V", "Ta", "V", "V", "Ta", "V", "V", "Ta"], "cartesian_positions_angstrom": [[3.807, 1.277, -11.862], [1.304, 1.278, -11.862], [0.0, 3.832, -11.098], [2.555, 5.053, -10.047], [2.555, 2.611, -10.046], [0.0, 1.276, -9.444], [1.048, 3.832, -8.94], [4.061, 3.833, -8.94], [3.844, 2.582, -8.135], [1.265, 2.582, -8.135], [3.844, 5.083, -8.135], [1.265, 5.082, -8.135], [2.555, 2.544, -7.254], [2.554, 0.011, -7.254], [5.11, 2.553, -7.194], [-0.0, 0.002, -7.194], [2.555, 1.277, -6.339], [2.553, 3.832, -6.327], [-0.003, 3.832, -6.298], [5.107, 1.278, -6.306], [3.822, 3.834, -5.414], [1.283, 3.832, -5.415], [3.823, 1.279, -5.415], [1.284, 1.277, -5.419], [1.28, 2.552, -4.516], [3.826, 0.003, -4.512], [3.827, 2.555, -4.512], [1.28, 5.112, -4.515], [2.552, 2.555, -3.61], [2.552, 0.0, -3.61], [5.109, 2.555, -3.613], [5.109, 0.0, -3.613], [2.555, 3.832, -2.71], [2.555, 1.278, -2.71], [5.11, 3.832, -2.71], [5.11, 1.278, -2.71], [3.832, 1.278, -1.807], [3.832, 3.832, -1.807], [1.278, 1.278, -1.807], [1.278, 3.832, -1.807], [3.832, 2.555, -0.903], [3.832, 5.11, -0.903], [1.278, 2.555, -0.903], [1.278, 5.11, -0.903], [0.0, 0.0, 0.0], [0.0, 2.555, 0.0], [2.555, 0.0, 0.0], [2.555, 2.555, 0.0], [0.0, 1.278, 0.903], [0.0, 3.832, 0.903], [2.555, 1.278, 0.903], [2.555, 3.832, 0.903], [1.278, 3.832, 1.807], [1.278, 1.278, 1.807], [3.832, 3.832, 1.807], [3.832, 1.278, 1.807], [1.278, 5.11, 2.71], [1.278, 2.555, 2.71], [3.832, 5.11, 2.71], [3.832, 2.555, 2.71], [2.556, 2.554, 3.612], [2.555, 0.005, 3.618], [-0.001, 2.556, 3.605], [-0.0, -0.002, 3.613], [5.11, 3.822, 4.506], [2.557, 3.829, 4.511], [0.0, 1.286, 4.51], [2.559, 1.288, 4.53], [1.283, 3.81, 5.397], [3.829, 3.812, 5.405], [3.857, 1.289, 5.435], [1.257, 1.292, 5.43], [1.252, 5.099, 6.285], [3.841, 0.001, 6.303], [3.856, 2.568, 6.345], [1.273, 2.568, 6.35], [0.028, 4.777, 7.085], [2.487, 5.096, 7.189], [2.583, 2.567, 7.262], [5.11, 2.798, 7.287], [2.514, 1.259, 8.04], [2.589, 3.861, 8.103], [5.075, 2.224, 8.712], [3.992, 0.194, 9.038], [1.327, 3.839, 9.558], [1.406, 1.324, 9.636], [4.052, 2.646, 10.656], [2.709, 0.054, 11.423], [0.178, 0.051, 11.492], [1.448, 2.616, 12.282], [4.022, 1.344, 13.202], [4.008, 3.888, 13.208], [1.468, 0.059, 14.056], [2.744, 2.614, 14.936], [0.194, 2.612, 14.941], [4.03, 0.06, 15.827], [1.475, 3.897, 16.678], [1.478, 1.329, 16.68], [4.031, 2.613, 17.59]]}}], "notes_on_the_results": {"notes": ["the search could add or remove atoms at the chemical potentials given, as if from a reservoir, and the interface energy includes what that gained; had the two crystals been their only source, with pure elements left over, the same cells would give 2.94 J/m², or less if those elements reacted in turn"]}, "run_times": ["structure search with the learned potential PET-MAD (99 atoms): 962 s on 16 vCPUs (AMD EPYC).", "r²SCAN relaxation in our DFT code (99 atoms): 211 s on 16 vCPUs (AMD EPYC).", "r²SCAN single point in our DFT code (99 atoms): 212 s on 16 vCPUs (AMD EPYC)."]}